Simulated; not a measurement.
{"formula": "Cs3AlGe2O7", "space_group": "C2/c", "property": "refractive index and optical absorption", "method": {"name": "r²SCAN by independent particles, moved to HSE06's gap, without excitons, local fields, phonons or spin–orbit coupling", "program": "dft", "known_error": "In our tests on 54 crystals with direct gaps over 1.2 eV, it missed the refractive index measured below the gap by 3% on average, while Abbe numbers were about a quarter too high, and absorption near the edge was often only half the measured."}, "notes": ["The remaining notes are on the crystal's structure and ground state.", "The gap in r²SCAN is typically 20 to 30% too narrow, by our tests."], "values": {"refractive_index_at_long_wavelengths": 1.65, "electronic_permittivity": 2.71, "refractive_index_at_589_nm": 1.67, "refractive_index_at_589_nm_by_polarisation": {"along c": 1.66, "along b": 1.67, "perpendicular to the bc plane": 1.68}, "birefringence_at_long_wavelengths": 0.02, "birefringence_at_589_nm": 0.021, "abbe_number": 52, "onset_of_direct_absorption_at_1_per_μm_eV": 5.62, "onset_above_band_gap_eV": 0.32, "onset_of_direct_absorption_at_10_per_μm_eV": 6.77, "direct_absorption_at_589_nm_per_μm": 0, "efficiency_of_an_ideal_solar_cell_0.5_μm_thick_by_direct_absorption_percent": 0.0}, "structure": {"cell": {"a": 9.684, "b": 17.272, "c": 7.657, "beta": 126.72}, "sites": [["Cs", "4e", 0, 0.0125, 0.25], ["Cs", "8f", 0.2112, 0.1956, 0.7307], ["Al", "4e", 0, 0.4415, 0.25], ["Ge", "8f", 0.1618, 0.4009, 0.7388], ["O", "4e", 0, 0.6444, 0.25], ["O", "8f", 0.1005, 0.3788, 0.476], ["O", "8f", 0.1403, 0.1361, 0.0607], ["O", "8f", 0.158, 0.4979, 0.2661]], "relaxed_in": "r²SCAN", "starting_structure": "a measured one from the Crystallography Open Database"}, "ground_state": {"method": "r²SCAN", "program": "dft", "energy_above_hull_meV_per_atom": 0, "magnetic_order": "none"}, "notes_on_the_results": {"notes": ["Every transition is moved up by 1.01 eV, which makes the least direct gap 5.31 eV, as in HSE06. That is also its band gap, to within 0.02 eV.", "The transition across r²SCAN's least direct gap, at Γ, is forbidden or nearly so: its Kane energy 2|p|²/m is under 0.01 eV. The first transition at that point whose mean Kane energy is 1 eV or more lies 0.84 eV higher.", "Direct absorption that is under 1 per μm, but can still matter in a thick piece, begins at the least direct gap of 5.31 eV.", "Some polarisation reaches 1 per μm at 5.45 eV, and at 5.96 eV all of them do, a spread of 0.51 eV. The first polarisation lies at 24° from c and the last at 61° from a, 90° apart.", "Up to 12 eV, the mean ε₂, smoothed, has a peak of 2.4 at 8.5 eV.", "The onsets share the error of HSE06's gap. In our tests on crystals other than halides to which it gave 4 to 6 eV, HSE06 missed 14 measured band gaps by 0.4 eV on average, nearly always too narrow, and 28 edges of absorption by as much, either way."]}, "run_times": {"this_property": ["HSE06 single point with band energies (26 atoms, 12 k-points, bands at 3 k-points): 42 s on 16 vCPUs (AMD EPYC).", "r²SCAN single point with independent-particle optics (26 atoms, 36 k-points, 99 empty bands): 16 min on 4 vCPUs (AMD EPYC).", "r²SCAN single point with independent-particle optics (26 atoms, 36 k-points, 1 k-point for the optics, 53 empty bands): 18 s on 16 vCPUs (AMD EPYC).", "Together these used 78 vCPU-minutes."]}}